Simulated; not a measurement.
{"formula": "HfAl2", "space_group": "I4_1/amd", "property": "orbital make-up of the electronic states", "method": {"name": "r²SCAN, with Löwdin's projections of the states", "program": "our DFT code", "known_error": "In our tests on 61 crystals, our DFT code and VASP agreed within 0.05 eV on a centre and 1 point on a share nine times in ten, but another choice of orbitals often changes a share by 10 to 60% of itself, and typically moves a centre by 0.1 eV, or by 0.3 for an early metal's d and 0.7 for a metal's p."}, "notes": ["Our DFT code projects the states on free atoms' orbitals, made orthogonal by Löwdin's method, and our own script averages over energy, so counts and shares are approximate.", "A shell's centre is the mean energy of the middle 80% of its filled states, over all its element's atoms, and its marks are the means around their 10% and 90% points. Its count includes its share of the bonds, so a formally empty shell has one too.", "Energies are from the Fermi level, and states are counted down to −17 eV. A shell may have gaps between its marks, so its centre is a mean and needn't be a level. Weight in a distant band can pull a mark far out, and the centre too.", "Densities of states are of both spins, and are converged to about 5%, except beside narrow peaks and in dips. Those at the Fermi level are averaged over about 0.1 eV, so beside a steep edge they take in its tail.", "The rest of the states lies in shells that aren't named, such as most elements' outer s, or in no orbital, as between the atoms. Most metals' empty p shells aren't projected on, so their neighbours' counts and shares take in part of that weight.", "These states are calculated without spin–orbit coupling, which would split Hf 5d."], "caution": "The crystal's structure or ground state is in some doubt; see the notes after the results.", "values": {"filled_shells": {"Hf 5d": {"electrons_per_atom": 3.4, "centre_eV": -2.41, "lower_mark_eV": -5.6, "upper_mark_eV": -0.6}, "Al 3p": {"electrons_per_atom": 2.1, "centre_eV": -3.62, "lower_mark_eV": -7.6, "upper_mark_eV": -1.1}}, "states_at_the_fermi_level_per_eV_per_atom": 0.24, "mean_states_per_eV_per_atom_in_ranges_from_the_fermi_level": {"−1.5 to 0 eV": 0.43, "−0.3 to 0 eV": 0.28, "0 to 0.3 eV": 0.26, "0 to 1.5 eV": 0.43}, "shares_at_the_fermi_level_percent": {"Hf 5d": 61, "Al 3p": 27, "the rest": 12}, "states_at_the_fermi_level_per_eV_per_atom_of_its_element": {"Hf 5d": 0.44, "Al 3p": 0.1}}, "structure": {"origin_choice": 2, "cell": {"a": 4.081, "c": 25.138}, "sites": [["Hf", "8e", 0, 0.25, 0.2978], ["Al", "8e", 0, 0.25, 0.1247], ["Al", "8e", 0, 0.25, 0.789]], "relaxed_in": "r²SCAN", "starting_structure": "a calculated one from the Alexandria database"}, "ground_state": {"method": "r²SCAN", "program": "our DFT code", "energy_above_hull_meV_per_atom": 37, "magnetic_order": "none"}, "notes_on_the_results": {"notes": ["Within 1.5 eV of the Fermi level the density of states, per eV and atom and averaged over about 0.1 eV, is highest (0.66) at −1.20 eV. Within 1.5 eV of the Fermi level it is lowest (0.24) at −0.05 eV.", "The remaining notes are on the crystal's structure and ground state.", "The crystal lies 37 meV per atom above another structure of this formula, one from the Materials Project in space group P6_3/mmc."]}, "run_times": {"this_property": ["Our DFT code, r²SCAN single point with density of states (12 atoms, 9×9×9 k-mesh, 16×16×16 k-mesh for the density of states): 51 s on 16 vCPUs (Intel Xeon)."]}}